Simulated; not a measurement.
{"formula": "TlIn3S5", "space_group": "C2/m", "property": "electric field gradients and quadrupole couplings", "method": {"name": "r²SCAN", "program": "dft", "known_error": "In our tests on 74 crystals, 83 quadrupole couplings of various elements lay typically 10% from the measured ones, and within 25% four times in five, though small ones can be far off."}, "notes": ["The gradients are for atoms at rest. Vzz is the tensor's principal value of largest size. A coupling is the size of eQVzz/h, for the isotope's tabulated quadrupole moment Q (Stone, IAEA, INDC(NDS)-0833, 2021). A site's number counts its element's sites in the structure's order.", "Spin–orbit coupling is left out, which can move the gradients at and beside Tl and In. In our tests it moved some heavy elements' by next to nothing, and Bi's in Bi₂Se₃ by over half.", "We haven't compared a gradient at Tl with measurement, so the known error doesn't cover it.", "The remaining notes are on the crystal's structure and ground state.", "The gap in r²SCAN is typically 20 to 30% too narrow, by our tests."], "structure": {"cell": {"a": 20.585, "b": 3.86, "c": 12.926, "beta": 121.52}, "sites": [["Tl", "4i", 0.2372, 0, 0.2987], ["In", "2a", 0, 0, 0], ["In", "2c", 0, 0, 0.5], ["In", "4i", 0.3374, 0, 0.0986], ["In", "4i", 0.4537, 0, 0.6947], ["S", "4i", 0.0725, 0, 0.8894], ["S", "4i", 0.113, 0, 0.4498], ["S", "4i", 0.239, 0, 0.8709], ["S", "4i", 0.4128, 0, 0.8442], ["S", "4i", 0.4357, 0, 0.3435]], "relaxed_in": "r²SCAN", "starting_structure": "a measured one from the Crystallography Open Database"}, "values": {"sites": {"Tl": {"Vzz_1e21_V_per_m2": 1.95, "asymmetry": 0.48}, "In1": {"Vzz_1e21_V_per_m2": -7.27, "asymmetry": 0.1, "Vzz_axis": "towards a neighbouring S", "isotope": "115In", "quadrupole_coupling_size_MHz": 136, "highest_NQR_line_MHz": 22.6}, "In2": {"Vzz_1e21_V_per_m2": 4.78, "asymmetry": 0.56, "Vzz_axis": "along a (towards a neighbouring S)", "isotope": "115In", "quadrupole_coupling_size_MHz": 89.2, "highest_NQR_line_MHz": 14.5}, "In3": {"Vzz_1e21_V_per_m2": 2.3, "asymmetry": 0.21, "Vzz_axis": "at 57° to its shortest bond (to S)", "isotope": "115In", "quadrupole_coupling_size_MHz": 42.9, "highest_NQR_line_MHz": 7.13}, "In4": {"Vzz_1e21_V_per_m2": -9.93, "asymmetry": 0.76, "Vzz_axis": "towards a neighbouring S", "isotope": "115In", "quadrupole_coupling_size_MHz": 185, "highest_NQR_line_MHz": 29.4}, "S1": {"Vzz_1e21_V_per_m2": -5.89, "asymmetry": 0.3, "isotope": "33S", "quadrupole_coupling_size_MHz": 9.89, "highest_NQR_line_MHz": 5.02}, "S2": {"Vzz_1e21_V_per_m2": -3.37, "asymmetry": 0.52, "isotope": "33S", "quadrupole_coupling_size_MHz": 5.66, "highest_NQR_line_MHz": 2.95}, "S3": {"Vzz_1e21_V_per_m2": -2.2, "asymmetry": 0.01, "isotope": "33S", "quadrupole_coupling_size_MHz": 3.68, "highest_NQR_line_MHz": 1.84}, "S4": {"Vzz_1e21_V_per_m2": 5.98, "asymmetry": 0.27, "isotope": "33S", "quadrupole_coupling_size_MHz": 10.0, "highest_NQR_line_MHz": 5.08}, "S5": {"Vzz_1e21_V_per_m2": 1.1, "asymmetry": 0.28, "isotope": "33S", "quadrupole_coupling_size_MHz": 1.84, "highest_NQR_line_MHz": 0.931}}}, "ground_state": {"method": "r²SCAN", "program": "dft", "energy_above_hull_meV_per_atom": 0, "magnetic_order": "none"}, "notes_on_the_results": {"notes": ["By Löwdin's projections, In1's p orbital along the axis of Vzz holds 0.54 electrons, and the two across it 0.50 each on average; In2's p orbital along the axis of Vzz holds 0.50 electrons, and the two across it 0.52 each on average; In4's p orbital along the axis of Vzz holds 0.54 electrons, and the two across it 0.49 each on average. These counts move charge from anions to cations, so they compare only between sites with like neighbours, and to about 0.03 electron. In our tests an imbalance of under 0.2 electron followed the gradient poorly."]}, "run_times": {"this_property": ["r²SCAN single point with electric field gradients (18 atoms, 120 k-points): 10 s on 16 vCPUs (AMD EPYC).", "r²SCAN single point (18 atoms, 120 k-points): 11 s on 16 vCPUs (AMD EPYC).", "Together these used 5.6 vCPU-minutes."]}}